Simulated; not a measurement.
{"formula": "Y5Mn2Te2", "space_group": "Cmcm", "property": "altermagnetism and spin splitting", "method": {"name": "r²SCAN+rVV10", "program": "dft", "known_error": "Its classing of a given order agreed with a second analysis for all 137 antiferromagnets in our tests, so it is as sure as the calculated order and structure."}, "notes": ["These values belong to the calculated collinear order, which may well not be the real one, and another order would have others.", "In the calculated order, spins are opposed in all of the Mn1–Mn2 pairs at 2.44 Å. An element's sites are numbered as they come in the structure. The real crystal's pattern can be another.", "The values leave out spin–orbit coupling.", "The remaining notes are on the crystal's structure and ground state.", "r²SCAN+rVV10 can give a metal moments that are too large, or that the real one lacks, and can choose the wrong order."], "caution": "The crystal's structure or ground state is in some doubt; see the notes after the results.", "values": {"is_altermagnet": false, "largest_spin_moment_within_a_sphere_μB": 3.53}, "structure": {"cell": {"a": 3.92, "b": 15.529, "c": 15.565}, "sites": [["Y", "4c", 0, 0.1066, 0.25], ["Y", "8f", 0, 0.247, 0.6178], ["Y", "8f", 0, 0.4661, 0.1115], ["Mn", "4c", 0, 0.3166, 0.25], ["Mn", "4c", 0, 0.9105, 0.25], ["Te", "8f", 0, 0.1154, 0.0376]], "relaxed_in": "r²SCAN+rVV10", "starting_structure": "a calculated one from the Open Quantum Materials Database"}, "ground_state": {"method": "r²SCAN+rVV10", "program": "dft", "energy_above_hull_meV_per_atom": 15, "magnetic_order": "antiferromagnetic"}, "notes_on_the_results": {"notes": ["It isn't an altermagnet, since a translation takes one spin's atoms to the other's, which makes the two spins' bands the same at every k-point. None of the orders that were searched is one.", "The remaining notes are on the crystal's structure and ground state.", "The crystal's relaxation moved far from the starting structure.", "In its magnetic order, a distortion shifts atoms by up to 0.01 Å, which is averaged out in the structure that is given."]}}